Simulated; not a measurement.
{"material": "P6₃/mmc AuSn(0001) on P6₂22 NbGe₂(0001)", "family": "joints between two conductors", "design": {"substrate": "NbGe2", "film": "AuSn", "fit": 1}, "method": "One abrupt interface between two stoichiometric slabs in vacuum, at 0 K, with the film strained to the substrate. Indices are on the axes of each space group's standard setting. Each crystal was relaxed beforehand in r²SCAN+rVV10 in VASP. The learned potential PET-MAD ranked its faces and endings, and with D3 chose the arrangement, and but for magnetic metals and some other magnets set the film's thinning and inner displacements and each slab's far face, which DFT holds as they are. r²SCAN+rVV10 in our DFT code (PAW, 480 eV, dipole correction) relaxed up to 6 Å on each side of the interface, and the same atoms of each slab alone, for up to three pairs of endings. The values are those of the pair with the highest work of separation less the cost of its two cuts, which is the potential's less what the bare slabs gain in DFT. That pair's bare film is then compared, by its shape, with a table, made once beforehand, of the substrates that this library's calculations relaxed for the same cut of its face. Here the most like of them lies clearly above the lowest in a cell that tiles this one, of those with no more paired anions. So the film is also started from that lowest slab, strained to fit, and relaxed and run in the same way as the search's. It ends 0.75 J/m² lower, so the work of separation, the film's bare levels and the contact potential are that film's.", "check_against_measurements": {"summary": "The works were compared with published values for 30 pairs. The 6 pairs of solid elements, whose values rest on estimated surface energies, were 0.27 J/m² off (root mean square), but the 24 of a metal on a carbide, nitride or boride, mostly measured as liquid drops and then raised by 28% (the median by which the solid metals' calculated surface energies exceed their liquids' measured surface tensions), were 1.3 J/m² too high on average, and their differences hardly beat predicting none (1.15 against 1.26 J/m²). The work functions of 41 faces, nearly all of elements, were 0.31 eV off, and 0.11 eV too low on average. Works between other compounds, and the distance, are unchecked. About a fifth of the library was added after this comparison: most of its magnets, ordered alloys and semimetals, every crystal of over 24 atoms, and those with Pr, Nd or a noble gas.", "properties": {"work of separation": {"bar": "missed, with an error in a change of 1.18 J/m², against a bar of 0.45 and 1.44 for predicting no change", "least_change_taken_as_resolved": "1.45 J/m²"}, "contact potential": {"bar": "missed, with an error in a change of 0.41 eV, against a bar of 0.30 and 0.82 for predicting no change", "least_change_taken_as_resolved": "0.45 eV"}}}, "warnings": ["Nothing tests how far the two crystals would react in time, or whether this interface could be grown. Other faces, endings or oxygen contents can give very different values."], "caution": "Some of these results are doubtful; see the notes after them.", "substrate": {"formula": "NbGe2", "space_group": "P6_222", "lattice_lengths_A": [4.957, 4.957, 6.768], "face": "(0001)", "cells_in_the_ending": 1, "outer_planes_before_relaxing": "NbGe₂, NbGe₂ at 2.3 Å", "on_the_relaxed_bare_face": "each element's outermost atom lies at a depth of 0.0 Å for Ge and 0.2 Å for Nb", "bare_work_function_eV": 4.31}, "film": {"formula": "AuSn", "space_group": "P6_3/mmc", "lattice_lengths_A": [4.334, 4.334, 5.586], "face": "(0001)", "cells_in_the_ending": 1, "outer_planes_before_relaxing": "Au, Sn at 1.4 Å, Au at 2.8 Å", "on_the_relaxed_bare_face": "each element's outermost atom lies at a depth of 0.0 Å for Sn and 0.9 Å for Au", "note": "The lattice lengths are the unstrained crystal's, and the bare levels the strained film's.", "bare_work_function_eV": 4.04}, "fit": "4 cells of AuSn(0001) on 3 of NbGe₂(0001), with [2-1-10] along [1-100], in 63.8 Å² and 94 atoms; the film is strained by −1.0% and −1.0% in the plane and +1.2% along its normal", "values": {"work_of_separation_J_per_m2": 1.86, "shortest_distance_across_A": 2.48, "contact_potential_eV": -0.27}, "standard_errors": {}, "definitions": {"work_of_separation_J_per_m2": "The energy to part the interface into two relaxed slabs, with the film still strained.", "shortest_distance_across_A": "The shortest distance between an atom of the substrate and one of the film.", "contact_potential_eV": "The film's work function less the substrate's, on the bare faces that join."}, "search": ["the learned potential PET-MAD, with D3's dispersion, relaxed 32 placings of 2 pairs of endings, and has a work of separation of 2.59 J/m² for this one, against its own bare slabs", "NbGe₂ ends, before relaxing and in one cell of its face, in NbGe₂, NbGe₂ at 2.3 Å", "AuSn ends, before relaxing and in one cell of its face, in Au, Sn at 1.4 Å, Au at 2.8 Å"], "other_endings": ["with AuSn ending in Sn, Au at 1.4 Å, Sn at 2.8 Å, the search's own cells rank 0.88 J/m² behind in the same DFT, and that pair was taken no further"], "bonding": "shortest distance across 2.48 Å (Au–Ge, the film's atom first); contacts within 1.17 times their covalent radii and 0.7 Å of both atoms' shortest: Au–Ge 9.4 per nm² at 2.48–2.57 Å, Au–Nb 7.8 per nm² at 2.64–3.20 Å, Sn–Nb 1.6 per nm² at 3.18 Å", "structure": {"cell_A": [[0.0, 8.586, 0.0], [-7.435, -4.293, 0.0], [0.0, 0.0, 40.32]], "symbols": "Nb Ge Ge Nb Ge Ge Nb Ge Ge Nb Ge Ge Nb Ge Ge Nb Ge Ge Nb Ge Ge Nb Ge Ge Nb Ge Ge Nb Ge Ge Nb Ge Ge Nb Ge Ge Nb Ge Ge Nb Ge Ge Nb Ge Ge Nb Ge Ge Nb Ge Ge Nb Ge Ge Sn Au Sn Au Sn Au Sn Au Sn Au Sn Au Sn Au Sn Au Sn Au Sn Au Sn Au Sn Au Sn Au Sn Au Sn Au Sn Au Sn Au Sn Au Sn Au Sn Au", "substrate_atoms": 54, "positions_from_the_learned_potential_A": [[-4.96, 4.29, 7.37], [-2.5, 2.82, 7.14], [-4.95, 1.47, 7.14], [-3.72, 2.15, 9.52], [-6.25, 3.57, 9.46], [-1.2, 0.72, 9.47], [-1.24, 2.15, 11.73], [-3.69, 3.59, 11.73], [-3.74, 0.7, 11.73], [-4.97, 4.28, 13.98], [-2.46, 2.88, 13.99], [-4.98, 1.41, 13.99], [-3.72, 2.14, 16.2], [-6.23, 3.58, 16.29], [-1.2, 0.7, 16.3], [-1.31, 2.14, 18.54], [-3.71, 3.63, 18.52], [-3.72, 0.66, 18.51], [-7.43, 0.0, 7.37], [-4.98, -1.47, 7.14], [-7.43, -2.82, 7.14], [-6.2, -2.15, 9.52], [-1.29, 3.57, 9.46], [-3.68, 5.01, 9.47], [-3.72, 6.44, 11.73], [-6.17, -0.7, 11.73], [-6.22, 4.99, 11.73], [-0.0, 4.29, 14.01], [-4.96, -1.42, 13.97], [-0.01, 1.39, 13.99], [-6.21, -2.16, 16.21], [-1.25, 3.55, 16.29], [-3.69, 4.95, 16.15], [-3.71, 6.44, 18.26], [-6.05, -0.72, 18.53], [-6.02, 5.0, 18.54], [-2.48, 0.0, 7.37], [-0.02, 7.12, 7.14], [-2.47, 5.76, 7.14], [-1.24, 6.44, 9.52], [-3.77, -0.72, 9.46], [-6.15, 0.72, 9.47], [-6.2, 2.15, 11.73], [-1.21, 7.88, 11.73], [-1.26, 4.99, 11.73], [-2.47, 0.01, 13.98], [-7.43, 2.89, 13.99], [-2.47, 5.7, 13.97], [-1.23, 6.44, 16.22], [-3.75, -0.67, 16.15], [-6.2, 0.71, 16.29], [-6.13, 2.14, 18.5], [-1.44, -0.7, 18.53], [-1.4, 4.99, 18.51], [-1.38, 2.12, 33.18], [-3.86, 2.12, 31.94], [-2.62, 4.26, 30.48], [-3.86, 2.11, 29.04], [-1.38, 2.11, 27.62], [-3.86, 2.11, 26.21], [-2.59, 4.26, 24.83], [-3.73, 2.12, 23.41], [-1.28, 2.13, 21.65], [-3.87, 2.13, 20.62], [-1.38, 6.41, 33.18], [-3.86, -2.17, 31.94], [-2.62, -0.03, 30.48], [-3.86, -2.18, 29.04], [-1.38, 6.4, 27.62], [-3.86, -2.18, 26.21], [-2.6, -0.03, 24.82], [-3.88, -2.18, 23.52], [-1.33, 6.42, 21.87], [-3.9, -2.17, 20.84], [-5.1, -0.03, 33.18], [-0.14, 4.27, 31.94], [-6.34, 2.12, 30.48], [-0.14, 4.26, 29.04], [-5.1, -0.03, 27.62], [-0.14, 4.26, 26.21], [-6.35, 2.12, 24.74], [-0.19, 4.21, 23.33], [-5.08, 0.03, 22.04], [-7.42, 0.07, 20.5], [-5.1, 4.26, 33.18], [-0.14, -0.03, 31.94], [-6.34, -2.18, 30.48], [-0.14, -0.03, 29.04], [-5.1, 4.26, 27.62], [-0.14, -0.03, 26.21], [-6.39, -2.18, 24.82], [-0.21, 0.04, 23.33], [-5.09, 4.21, 22.05], [-7.42, 4.2, 20.49]], "relaxed_positions_A": [[-4.96, 4.29, 7.37], [-2.5, 2.82, 7.14], [-4.95, 1.47, 7.14], [-3.72, 2.15, 9.52], [-6.25, 3.57, 9.46], [-1.2, 0.72, 9.47], [-1.24, 2.15, 11.73], [-3.69, 3.59, 11.73], [-3.74, 0.7, 11.73], [-4.97, 4.27, 13.99], [-2.45, 2.88, 14.01], [-4.99, 1.4, 14.01], [-3.72, 2.14, 16.22], [-6.25, 3.6, 16.33], [-1.17, 0.68, 16.34], [-1.36, 2.13, 18.56], [-3.71, 3.61, 18.51], [-3.72, 0.66, 18.52], [-7.43, 0.0, 7.37], [-4.98, -1.47, 7.14], [-7.43, -2.82, 7.14], [-6.2, -2.15, 9.52], [-1.29, 3.57, 9.46], [-3.68, 5.01, 9.47], [-3.72, 6.44, 11.73], [-6.17, -0.7, 11.73], [-6.22, 4.99, 11.73], [-0.0, 4.29, 14.02], [-4.96, -1.41, 14.0], [-0.02, 1.4, 14.02], [-6.18, -2.16, 16.27], [-1.25, 3.58, 16.34], [-3.67, 4.94, 16.17], [-3.7, 6.43, 18.23], [-5.97, -0.75, 18.63], [-5.93, 5.0, 18.63], [-2.48, 0.0, 7.37], [-0.02, 7.12, 7.14], [-2.47, 5.76, 7.14], [-1.24, 6.44, 9.52], [-3.77, -0.72, 9.46], [-6.15, 0.72, 9.47], [-6.2, 2.15, 11.73], [-1.21, 7.88, 11.73], [-1.26, 4.99, 11.73], [-2.46, 0.02, 14.0], [-7.41, 2.9, 14.02], [-2.48, 5.7, 13.99], [-1.23, 6.44, 16.24], [-3.76, -0.66, 16.17], [-6.18, 0.69, 16.33], [-6.1, 2.15, 18.53], [-1.5, -0.72, 18.56], [-1.48, 5.03, 18.58], [-1.34, 2.16, 33.16], [-3.82, 2.16, 31.92], [-2.58, 4.31, 30.46], [-3.82, 2.16, 29.01], [-1.34, 2.16, 27.6], [-3.82, 2.16, 26.18], [-2.57, 4.28, 24.79], [-3.7, 2.13, 23.4], [-1.27, 2.13, 21.74], [-3.82, 2.15, 20.61], [-1.34, 6.46, 33.16], [-3.82, -2.13, 31.92], [-2.58, 0.01, 30.46], [-3.82, -2.13, 29.01], [-1.34, 6.45, 27.6], [-3.82, -2.14, 26.18], [-2.56, -0.02, 24.81], [-3.88, -2.16, 23.47], [-1.51, 6.43, 21.64], [-4.2, -2.13, 20.82], [-5.06, 0.02, 33.16], [-0.1, 4.31, 31.92], [-6.3, 2.16, 30.46], [-0.1, 4.3, 29.01], [-5.06, 0.01, 27.6], [-0.1, 4.3, 26.18], [-6.32, 2.15, 24.68], [-0.2, 4.31, 23.28], [-5.12, 0.14, 21.97], [-7.46, 0.06, 20.47], [-5.06, 4.31, 33.16], [-0.1, 0.02, 31.92], [-6.3, -2.13, 30.46], [-0.1, 0.01, 29.01], [-5.06, 4.3, 27.6], [-0.1, 0.01, 26.18], [-6.39, -2.16, 24.73], [-0.18, -0.01, 23.28], [-5.11, 4.17, 21.98], [-7.45, 4.17, 20.46]], "largest_force_eV_per_A": 0.063}, "notes_on_the_results": {"warnings": ["Alone, the slab of AuSn has rearranged, moving an atom of Au by 2.9 Å. Its bare levels are that slab's, and the work is measured against it.", "The joined cell is the search's own, and wasn't started again from the lower bare film, so it may not be the lowest. A lower one would have a higher work, and could have another line-up and dipole.", "The comparison with measurements had each search's own bare slabs and joined cell, so it doesn't test a work that is found this way."]}, "run_times": ["structure search with the learned potential PET-MAD and D3 (94 atoms): 105 s on 16 vCPUs (AMD EPYC).", "r²SCAN+rVV10 relaxation of a slab in our DFT code, 5 runs (40 to 94 atoms): 34 to 361 s each on 16 vCPUs (AMD EPYC, Intel Xeon).", "r²SCAN+rVV10 single point of a slab in our DFT code, 5 runs (40 to 94 atoms): 24 to 390 s each on 16 vCPUs (AMD EPYC, Intel Xeon).", "r²SCAN+rVV10 relaxation of the film that starts from the table's slab in our DFT code (40 atoms): 109 s on 16 vCPUs (Intel Xeon).", "r²SCAN+rVV10 single point of the film that starts from the table's slab in our DFT code (40 atoms): 136 s on 16 vCPUs (Intel Xeon)."]}